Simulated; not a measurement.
{"reaction": "Co(thd)3 → Co(thd)2 + thd", "what": "Loss of thd from tris(2,2,6,6-tetramethyl-3,5-heptanedionato)cobalt as a radical, in the gas", "ligands": {"thd": "2,2,6,6-tetramethyl-3,5-heptanedionato"}, "about": "Each species is calculated as one uncharged molecule in vacuum, in its lowest form found, whatever its form in a real solid, liquid or vapour. Molecules are chosen to fill series, and some have never been made.", "series": ["Loss of thd from M(thd)3 as a radical, in the gas", "Loss of X from CoX3 as a radical, in the gas"], "method": {"program": "The DFT code, in Gaussian basis sets, with all electrons and scalar relativity (X2C).", "structures": "Shapes, conformers and spins were searched with the learned potential OrbMol-v2. The lowest few of each spin were then relaxed in PBE0-D3(BJ), which also gave the harmonic vibrations. That used x2c-TZVPPall on C and H, and the energies' basis on other atoms.", "energies": "Single points on those structures, each with a search for lower electronic states, in x2c-TZVPPall (quadruple zeta from K on) with added diffuse functions, and with no counterpoise correction. Open shells are unrestricted, and so is a singlet where that lowers it. Each species has the spin that is lowest in ωB97M-V, which is the main method. ωB97M(2) is a double hybrid. Its second-order term can fail badly for a partly filled d shell, above all in the first row.", "thermal_terms": "An ideal gas at 1 bar, of rigid rotors with PBE0-D3(BJ)'s unscaled harmonic vibrations. The entropy of modes under about 100 cm⁻¹ is damped by Grimme's formula. Only one conformer counts, so entropies and free energies of floppy molecules are rough. All the methods share these terms, and the spin–orbit shift.", "charges_and_bond_orders": "Intrinsic charges and spin populations come from the DFT code's own form of intrinsic atomic orbitals, and bond orders are Wiberg–Mayer indices in similar orbitals.", "spin_orbit_coupling": "Only degenerate radicals' first-order lowering is counted, from their PBE0 orbitals, or for a free atom from the DFT code's built-in PBE atom."}, "check_against_measurements": "This reaction counts as unchecked, as the check had too few cases like it. On 30 measured transition metals' bond enthalpies (nearly all to F, Cl or methyl, and none of them to Zr or Hf), ωB97M-V is off by a mean of 18 kJ/mol (4.8%), and passes the marks that were set beforehand.", "check_of_the_search": "Of 139 random reactions that were searched again, with 2.5 times the effort and other random starts, 0 of 263 species and 2 of 32 saddles came out over 4 kJ/mol lower. The largest fall in a barrier was 41 kJ/mol (13%). The reaction enthalpies moved by a mean of 0.1 kJ/mol (0.04%). That leaves out 1 whose repeat hadn't ended.", "doubts": ["Some of these results are doubtful; see the notes after them."], "products_less_reactants": {"enthalpy_at_298_K_kJ_per_mol": {"ωB97M-V": 222.1, "PBE0-D3(BJ)": 192.7, "r²SCAN-D4": 282.6, "ωB97M(2)": 298.0}, "agreement": "The 4 values agree on its sign. They span 105 kJ/mol, or 47% of ωB97M-V's.", "its_parts_kJ_per_mol": {"ωB97M-V electronic energy": 237.5, "spin–orbit shift": 0.0, "PBE0-D3(BJ) zero-point energy": -20.5, "heating to 298 K": 5.0}, "PBE0-D3(BJ)_entropy_at_298_K_J_per_mol_K": 270, "ωB97M-V_Gibbs_energy_at_1_bar_kJ_per_mol": {"298 K": 141, "500 K": 86, "700 K": 31}, "D3(BJ)_dispersion's_part_of_PBE0's_value_kJ_per_mol": 54.0}, "the_broken_bond_in_PBE0-D3(BJ)": {"ligand": "thd", "binds": "by 2 of its 2 possible donor atoms", "distances_Å": {"Co–O": [1.866, 1.867]}, "sum_of_those_bonds'_orders": 0.8, "ligand's_intrinsic_charge_e": -0.45, "ligand's_Bader_charge_e": -0.52, "electronic_energy_to_part_the_unrelaxed_fragments_kJ_per_mol": 348, "their_relaxation_afterwards_kJ_per_mol": {"the rest": -92, "the ligand": -48}}, "ceilings_on_the_rate": {"method": "A rough ceiling, as no path was searched: the equilibrium constant, times the rate at which the two products would rejoin if every collision of hard spheres 5 Å across did so, and at most kT/h. A barrier to rejoining, a change of spin or the need to line up makes the real rate lower, perhaps by powers of ten. It's the forward rate alone, in the high-pressure limit, so a small molecule at a reactor's pressure can be far slower, and a surface far faster. The rates aren't checked against measurements, and an error of 10 kJ/mol changes one 8-fold at 300 °C. The methods share their entropies, whose error can be tenfold too, and isn't in the spread.", "200 °C": {"log10_of_the_rate_per_s": {"ωB97M-V": -0.8, "PBE0-D3(BJ)": 2.5, "r²SCAN-D4": -7.4, "ωB97M(2)": -9.1}, "spread_across_methods_in_powers_of_ten": 11.6, "in_ωB97M-V": {"set_by": "the products' parting", "ΔH_kJ_per_mol": 222, "log10_of_the_prefactor_of_exp(−ΔH/RT)_per_s": 23.8}}, "300 °C": {"log10_of_the_rate_per_s": {"ωB97M-V": 3.5, "PBE0-D3(BJ)": 6.2, "r²SCAN-D4": -2.0, "ωB97M(2)": -3.4}, "spread_across_methods_in_powers_of_ten": 9.6, "in_ωB97M-V": {"set_by": "the products' parting", "ΔH_kJ_per_mol": 221, "log10_of_the_prefactor_of_exp(−ΔH/RT)_per_s": 23.7}}, "400 °C": {"log10_of_the_rate_per_s": {"ωB97M-V": 6.5, "PBE0-D3(BJ)": 8.8, "r²SCAN-D4": 1.8, "ωB97M(2)": 0.6}, "spread_across_methods_in_powers_of_ten": 8.2, "in_ωB97M-V": {"set_by": "the products' parting", "ΔH_kJ_per_mol": 221, "log10_of_the_prefactor_of_exp(−ΔH/RT)_per_s": 23.6}}}, "species": [{"species": "Co(thd)3", "name": "tris(2,2,6,6-tetramethyl-3,5-heptanedionato)cobalt", "formula": "C33H57CoO6", "spin": "singlet", "spins_tried": ["singlet", "triplet", "quintet"], "starts_relaxed": {"by the learned potential": 82, "by DFT, until clearly higher": 6}, "in_PBE0-D3(BJ)": {"bonds_to_the_centre": [{"ligand": "thd", "count": 3, "binds": "by 2 of its 2 possible donor atoms", "distances_Å": {"Co–O": [1.866, 1.867]}, "sum_of_those_bonds'_orders": 0.8, "ligand's_intrinsic_charge_e": -0.45}], "angles_degrees": {"O–Co–O": [87, 88, 89, 96, 175]}, "centre's_charge_e": {"intrinsic": 1.35, "Bader": 1.58}, "dipole_moment_D": 0.39, "highest_filled_level_eV": -6.27, "orbital_gap_eV": 5.23, "zero_point_energy_kJ_per_mol": 2235.7, "entropy_at_298_K_J_per_mol_K": 1077, "strongest_harmonic_infrared_bands_[cm⁻¹,km/mol]": [[1497, 632], [1568, 1040], [1642, 1425], [3047, 454], [3121, 462]], "atoms_Å": "Co 0.000 0.000 0.000; C 2.642 -0.123 -3.707; C 3.288 0.521 -2.477; C 4.138 1.705 -2.914; C 4.172 -0.507 -1.765; C 2.161 0.899 -1.517; O 1.474 -0.090 -1.142; C 1.950 2.221 -1.122; C 0.947 2.612 -0.235; C 0.765 4.072 0.177; C 1.753 5.020 -0.489; C 0.937 4.143 1.697; C -0.663 4.478 -0.197; O 0.112 1.837 0.307; H 2.012 0.595 -4.237; H 2.024 -0.972 -3.417; H 3.417 -0.468 -4.395; H 3.549 2.453 -3.447; H 4.627 2.188 -2.065; H 4.920 1.355 -3.591; H 4.964 -0.843 -2.437; H 3.584 -1.369 -1.452; H 4.639 -0.072 -0.878; H 2.603 2.978 -1.516; H 1.558 6.039 -0.149; H 2.785 4.777 -0.231; H 1.655 5.008 -1.576; H 1.953 3.865 1.988; H 0.750 5.161 2.044; H 0.242 3.467 2.195; H -0.814 4.426 -1.278; H -1.387 3.819 0.280; H -0.852 5.505 0.124; C -1.354 1.057 -4.208; C -2.324 0.161 -3.432; C -2.933 -0.864 -4.379; C -3.438 1.017 -2.824; C -1.541 -0.463 -2.279; O -1.068 0.391 -1.480; C -1.386 -1.844 -2.162; C -0.704 -2.459 -1.110; C -0.579 -3.979 -1.021; C 0.915 -4.312 -1.043; C -1.184 -4.415 0.316; C -1.277 -4.714 -2.156; O -0.136 -1.855 -0.159; H -0.554 0.466 -4.659; H -0.903 1.797 -3.548; H -1.887 1.575 -5.009; H -3.637 -1.522 -3.866; H -2.168 -1.479 -4.857; H -3.479 -0.344 -5.168; H -4.140 0.400 -2.259; H -3.991 1.524 -3.618; H -3.023 1.766 -2.150; H -1.833 -2.470 -2.912; H 1.057 -5.389 -0.933; H 1.434 -3.803 -0.231; H 1.371 -4.002 -1.986; H -1.066 -5.493 0.441; H -0.690 -3.908 1.144; H -2.250 -4.181 0.357; H -2.350 -4.513 -2.172; H -1.145 -5.790 -2.023; H -0.860 -4.449 -3.130; C -3.816 -0.972 2.369; C -2.977 0.203 2.876; C -3.011 0.232 4.398; C -3.546 1.515 2.329; C -1.570 0.051 2.300; O -1.550 0.007 1.040; C -0.448 -0.026 3.126; C 0.851 -0.203 2.647; C 2.042 -0.338 3.594; C 3.002 0.813 3.283; C 2.726 -1.673 3.290; C 1.656 -0.290 5.066; O 1.174 -0.267 1.428; H -3.812 -1.006 1.281; H -4.847 -0.868 2.715; H -3.426 -1.922 2.743; H -4.045 0.341 4.732; H -2.619 -0.690 4.831; H -2.444 1.073 4.800; H -3.541 1.511 1.240; H -4.572 1.649 2.679; H -2.956 2.369 2.670; H -0.595 0.021 4.189; H 3.293 0.798 2.233; H 3.899 0.725 3.900; H 2.535 1.778 3.496; H 2.058 -2.511 3.501; H 3.617 -1.783 3.911; H 3.017 -1.725 2.242; H 2.555 -0.397 5.677; H 1.187 0.659 5.332; H 0.975 -1.101 5.334"}}, {"species": "Co(thd)2", "name": "bis(2,2,6,6-tetramethyl-3,5-heptanedionato)cobalt", "formula": "C22H38CoO4", "spin": "quartet", "⟨S²⟩_in_ωB97M-V": 3.758, "spins_tried": ["doublet", "quartet"], "electronic_energies_of_other_low_spins_over_this_one_kJ_per_mol": {"doublet": {"ωB97M-V": 35.5, "PBE0-D3(BJ)": 45.5, "r²SCAN-D4": 9.0, "ωB97M(2)": 1.3}}, "starts_relaxed": {"by the learned potential": 138, "by DFT, until clearly higher": 4}, "in_PBE0-D3(BJ)": {"bonds_to_the_centre": [{"ligand": "thd", "count": 2, "binds": "by 2 of its 2 possible donor atoms", "distances_Å": {"Co–O": [1.926, 1.926]}, "sum_of_those_bonds'_orders": 0.61, "ligand's_intrinsic_charge_e": -0.68}], "angles_degrees": {"O–Co–O": [95, 117]}, "centre's_charge_e": {"intrinsic": 1.35, "Bader": 1.41}, "centre's_intrinsic_spin_population": 2.72, "dipole_moment_D": 0.0, "highest_filled_level_eV": -6.4, "orbital_gap_eV": 5.27, "zero_point_energy_kJ_per_mol": 1484.4, "entropy_at_298_K_J_per_mol_K": 826, "strongest_harmonic_infrared_bands_[cm⁻¹,km/mol]": [[1466, 509], [1487, 300], [1567, 1045], [1618, 1049], [3121, 315]], "atoms_Å": "Co 0.000 0.000 0.000; C 4.580 -2.135 -1.900; C 3.664 -1.968 -0.696; C 4.434 -1.273 0.431; C 3.198 -3.347 -0.220; C 2.414 -1.134 -0.977; O 1.650 -0.993 0.025; C 2.181 -0.596 -2.248; C 1.078 0.180 -2.622; C 0.941 0.711 -4.048; C -0.373 0.168 -4.616; C 0.867 2.238 -3.963; C 2.087 0.315 -4.969; O 0.124 0.508 -1.853; H 5.443 -2.739 -1.614; H 4.954 -1.176 -2.263; H 4.079 -2.646 -2.725; H 3.803 -1.150 1.310; H 4.783 -0.287 0.117; H 5.306 -1.870 0.706; H 2.649 -3.868 -1.008; H 2.548 -3.256 0.649; H 4.063 -3.957 0.050; H 2.916 -0.797 -3.005; H -1.213 0.447 -3.980; H -0.540 0.573 -5.616; H -0.346 -0.922 -4.692; H 0.708 2.657 -4.959; H 0.047 2.549 -3.318; H 1.795 2.654 -3.565; H 1.911 0.733 -5.962; H 3.045 0.699 -4.615; H 2.166 -0.769 -5.076; C -1.054 3.976 2.134; C -1.048 2.736 3.033; C 0.282 2.658 3.787; C -2.189 2.838 4.036; C -1.131 1.511 2.123; O -0.184 1.424 1.284; C -2.181 0.594 2.247; C -2.362 -0.559 1.475; C -3.557 -1.482 1.712; C -4.345 -1.560 0.402; C -4.483 -1.019 2.828; C -3.004 -2.868 2.058; O -1.590 -0.940 0.544; H -0.239 3.933 1.412; H -0.936 4.875 2.744; H -1.996 4.059 1.587; H 0.409 3.549 4.406; H 0.311 1.783 4.440; H 1.117 2.594 3.090; H -2.054 3.737 4.642; H -2.212 1.984 4.715; H -3.160 2.916 3.543; H -2.916 0.794 3.005; H -3.706 -1.899 -0.413; H -4.755 -0.584 0.133; H -5.176 -2.259 0.511; H -4.918 -0.040 2.617; H -3.969 -0.970 3.790; H -5.306 -1.730 2.930; H -2.344 -3.227 1.269; H -3.827 -3.575 2.177; H -2.440 -2.843 2.993"}}, {"species": "thd", "name": "the neutral radical of the 2,2,6,6-tetramethyl-3,5-heptanedionato ligand", "formula": "C11H19O2", "smiles": "CC(C)(C)C(=O)C=C([O])C(C)(C)C", "spin": "doublet", "⟨S²⟩_in_ωB97M-V": 0.768}], "notes_on_the_results": {"doubts": ["Without the double hybrid the functionals' values of the reaction energy still span 90 kJ/mol, and no CCSD(T) decides between them."]}, "run_times": ["search over shapes, conformers and spins, with the learned potential OrbMol-v2, 3 runs (32 to 97 atoms): 176 to 6,087 s each on 4 vCPUs (AMD EPYC).", "PBE0-D3(BJ) relaxations and vibrations, in the DFT code, 2 runs (65 to 97 atoms): 492 to 512 s each on one H200.", "single points in four functionals, with PBE0's charges and bond orders, in the DFT code, 3 runs (65 to 97 atoms): 84 to 254 s each on one H200.", "PBE0-D3(BJ) relaxations and vibrations, in the DFT code (32 atoms): 229 s on 16 vCPUs (AMD EPYC).", "single points in four functionals, with PBE0's charges and bond orders, in the DFT code (32 atoms): 104 s on 16 vCPUs (AMD EPYC).", "PBE0-D3(BJ) single points of the two unrelaxed fragments, in the DFT code (65 atoms): 66 s on 32 vCPUs (AMD EPYC)."]}